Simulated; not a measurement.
{"formula": "Bi3AsTe3S3", "space_group": "R3m", "property": "spin–orbit splittings at the band edges", "method": {"name": "r²SCAN with spin–orbit coupling", "program": "dft", "known_error": "In our tests on 11 semiconductors with no atom heavier than tellurium, r²SCAN's split-off energies were typically 5% under the measured ones (in Carrier and Wei, arXiv:cond-mat/0403409), while its gaps are usually too narrow, and its spin splittings have had only one test against measurement (Sakano et al., arXiv:1205.3005)."}, "notes": ["The bands, and so the gap, were made self-consistent with spin–orbit coupling, with no atom moved.", "The remaining notes are on the crystal's structure and ground state.", "Without spin–orbit coupling, the gap in r²SCAN+rVV10 of a compound of Pb, Bi or Po can be far wider than the real one, as it is in PbTe and Bi₂Te₃.", "With spin–orbit coupling a gap in r²SCAN+rVV10 is usually too narrow, so it needn't be nearer the real one than the gap without."], "values": {"r²SCAN_gap_without_the_coupling_eV": 0.27, "r²SCAN_gap_with_the_coupling_eV": 0.0}, "structure": {"cell": {"a": 4.109, "c": 58.888}, "sites": [["Bi", "3a", 0, 0, 0], ["Bi", "3a", 0, 0, 0.1049], ["Bi", "3a", 0, 0, 0.4996], ["As", "3a", 0, 0, 0.6104], ["Te", "3a", 0, 0, 0.1977], ["Te", "3a", 0, 0, 0.4072], ["Te", "3a", 0, 0, 0.9176], ["S", "3a", 0, 0, 0.3034], ["S", "3a", 0, 0, 0.6905], ["S", "3a", 0, 0, 0.8029]], "relaxed_in": "r²SCAN+rVV10", "starting_structure": "a calculated one, made by putting other elements into a structure from the Materials Project or the Crystallography Open Database and relaxing it with the learned potential PET-OMat"}, "ground_state": {"method": "r²SCAN+rVV10", "program": "dft", "energy_above_hull_meV_per_atom": 39, "magnetic_order": "none"}, "notes_on_the_results": {"notes": ["With the coupling any gap is under 0.05 eV in this functional, so there are no band edges to tell of."]}, "run_times": {"this_property": ["r²SCAN single point, 2 runs (10 atoms): 7 s (49 k-points) and 14 s (169 k-points) on 4 vCPUs (AMD EPYC).", "r²SCAN single point with band energies, 6 runs (10 atoms, 100 k-points): from 11 s (bands at 8 k-points) to 26 s (bands at 64 k-points) on 4 vCPUs (AMD EPYC), summing to 1.7 min.", "r²SCAN+SOC single point with band energies (10 atoms, 64 k-points, with a search for the band edges over many further k-points): 72 s on 16 vCPUs (AMD EPYC).", "Together these used 27 vCPU-minutes."]}}